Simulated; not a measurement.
{"formula": "Y2TiMoO8", "space_group": "I-4", "property": "Seebeck coefficient against doping and temperature", "of": {"carriers": "holes"}, "method": {"name": "Boltzmann equation at a constant relaxation time, on r²SCAN's bands with spin–orbit coupling", "program": "The DFT code and BoltzTraP2 26.3.1", "known_error": "In our only tests with gaps over 1 eV in r²SCAN, on three oxides and TiCoSb, whose gaps reach 2.2 eV, it fell short of all 14 measured coefficients, typically by a third."}, "notes": ["BoltzTraP2 interpolated the bands from 137 k-points that symmetry leaves distinct, and misses further points near the edges by about 1 meV.", "Each mass is that of one parabolic band with as many holes and the same conductivity or Seebeck coefficient.", "The values without an axis are for grains of all orientations side by side.", "While one sign of carrier conducts, the coefficient depends on how the relaxation time changes with energy, and not on its length. The second set of values has scattering in proportion to the density of states, which in doped crystals missed measurements by more, nearly always falling short, and sometimes had the wrong sign.", "Doping only moves the Fermi level in the static crystal's bands, which is crude at 10²¹ per cm³. Phonon drag and polarons are left out, and whether the crystal can be so doped or so heated isn't calculated.", "The remaining notes are on the crystal's structure and ground state.", "The gap in r²SCAN is typically 20 to 30% too narrow, by our tests."], "caution": "Some of these results are doubtful; see the notes after them.", "structure": {"cell": {"a": 5.138, "c": 11.02}, "sites": [["Y", "2a", 0, 0, 0], ["Y", "2c", 0, 0.5, 0.25], ["Ti", "2b", 0, 0, 0.5], ["Mo", "2d", 0, 0.5, 0.75], ["O", "8g", 0.1613, 0.2517, 0.834], ["O", "8g", 0.1695, 0.7467, 0.4114]], "relaxed_in": "r²SCAN", "starting_structure": "a guess, made by putting other elements into another crystal's structure, and relaxing or resizing it with learned potentials"}, "values": {"net_doping_per_cm3": [1e+18, 1e+19, 1e+20, 1e+21], "seebeck_coefficient_microvolt_per_K": {"300 K": [762, 564, 367, 183], "600 K": [836, 638, 439, 243], "900 K": [862, 664, 465, 266]}, "seebeck_coefficient_with_scattering_by_density_of_states_microvolt_per_K": {"300 K": [680, 482, 288, 123], "600 K": [797, 598, 401, 214], "900 K": [847, 649, 451, 256]}, "seebeck_coefficient_by_axis_microvolt_per_K": {"a": {"300 K": [764, 566, 370, 187], "600 K": [841, 642, 444, 248], "900 K": [866, 668, 469, 270]}, "c": {"300 K": [754, 556, 359, 170], "600 K": [816, 618, 420, 222], "900 K": [844, 646, 447, 248]}}, "conductivity_over_relaxation_time_1e18_per_ohm_m_s": {"300 K": [0.0068, 0.068, 0.67, 6.3], "600 K": [0.0053, 0.053, 0.52, 5.0], "900 K": [0.0043, 0.043, 0.43, 4.1]}, "conductivity_over_relaxation_time_by_axis_1e18_per_ohm_m_s": {"a": {"300 K": [0.0079, 0.079, 0.78, 7.3], "600 K": [0.0063, 0.063, 0.63, 6.1], "900 K": [0.0053, 0.053, 0.52, 5.1]}, "c": {"300 K": [0.0046, 0.046, 0.46, 4.2], "600 K": [0.0032, 0.032, 0.32, 3.0], "900 K": [0.0024, 0.024, 0.24, 2.2]}}, "fermi_level_below_the_valence_band_top_eV": {"300 K": [-0.16, -0.1, -0.04, 0.03], "600 K": [-0.39, -0.27, -0.15, -0.02], "900 K": [-0.63, -0.45, -0.27, -0.08]}, "conductivity_mass_in_electron_masses": {"300 K": [4.1, 4.1, 4.2, 4.5], "600 K": [5.4, 5.4, 5.4, 5.6], "900 K": [6.6, 6.6, 6.6, 6.8]}, "seebeck_mass_in_electron_masses": {"300 K": [8.0, 8.0, 8.0, 8.3], "600 K": [7.1, 7.1, 7.1, 6.9], "900 K": [5.8, 5.8, 5.8, 5.6]}, "highest_power_factor_over_relaxation_time_1e10_W_per_m_K2_s": {"300 K": 21, "600 K": 30, "900 K": 29}, "doping_at_that_power_factor_per_cm3": {"300 K": 1e+21, "600 K": 1e+21, "900 K": 1e+21}, "seebeck_coefficient_at_that_power_factor_microvolt_per_K": {"300 K": 183, "600 K": 243, "900 K": 266}, "gap_of_these_bands_eV": 2.77}, "ground_state": {"method": "r²SCAN", "program": "dft", "energy_above_hull_meV_per_atom": 0, "magnetic_order": "none"}, "notes_on_the_results": {"notes": ["The bands have a gap of 2.77 eV, against a gap of 2.77 eV without spin–orbit coupling.", "Within 0.3 eV of their top, the valence bands have maxima at the zone-boundary point k = (0, 0, 1) (one valley, shared by 2 bands). Here k is in the reciprocal axes of the conventional cell. Valleys with a barrier of under 15 meV between them count as one.", "The highest power factor is sought among the dopings of 10¹⁷ to 10²¹ per cm³ that give the coefficient the carriers' own sign, and leave the Fermi level within 0.5 eV of the gap. At 300, 600 and 900 K it is still rising at one of those limits."]}, "run_times": {"this_property": ["r²SCAN+SOC single point with band energies, 2 runs (12 atoms, 75 k-points): 18 s (bands at 44 k-points) and 59 s (bands at 129 k-points) on 16 vCPUs (Intel Xeon).", "BoltzTraP2, band interpolation and Boltzmann transport (12 atoms, 16 bands, 137 irreducible k-points): 7 s on 4 vCPUs (Intel Xeon).", "BoltzTraP2, band interpolation and search for valleys (12 atoms, 16 bands, 137 irreducible k-points): 3 s on 4 vCPUs (Intel Xeon).", "Together these used 21 vCPU-minutes."]}}